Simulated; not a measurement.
{"series": "the passivants of one N vacancy (at N64, a vacancy of N) in a stack of Al₂O₃ on GaN(0001), by the passivant", "what_changes": "the passivant", "about": "These values are gathered from the members' own records, and the series may have further members that aren't given here. A pair of members is compared in the methods that have both. The methods disagree on it if two put it in opposite orders, each by more than any stated margin, and it's otherwise too close to tell if one is within that margin. Signs are counted likewise. A percentage is null where the mean size is within the margin. Agreement between methods doesn't show that they're right.", "quantities": [{"quantity": "the binding energy against the free atoms or radicals, in eV, with the Fermi level at mid-gap in GaN", "methods_and_checks": ["Plane-wave PAW DFT, with waves that fade out about a cutoff of 510 eV and end at 561, the one k-point (¼, ¼, ¼) and 0.01 eV of Gaussian smearing. The meta-GGA r²SCAN and the screened hybrid HSE06 each relaxed all the atoms, at a fixed lattice. The learned potential PET-MAD proposed the forms. Each defect is in its lowest held charge, and a group such as OH is whole unless a note says otherwise. A layer's band edges are calculated apart, in the same functional on a k-mesh, and lined up by the potential at its inner atoms. They are the bulk material's, and lack a thin layer's confinement, though a monolayer's are those of the lone sheet. A crystal's have r²SCAN's shift from spin–orbit coupling, which nothing else has, and a glass's lie in the tails of its bands. Against 10 measured activation energies of H₂'s reaction with dangling bonds and of the H's loss, with zero-point terms, HSE06 was 0.35 eV off on average (16% of their size). That missed our marks, but beat predicting no change between like cases. The others' mean misses were: HISS 0.36 eV (17%), r²SCAN 0.39 eV (18%). At the Si and Ge of a channel, its barriers counted from H₂ in the gas were on average 0.33 eV too low (21%), and its energies to free an H atom 0.48 eV too high (18%). Some of the measured barriers count from H₂ dissolved in the oxide, which could move that first error by 0.1 eV (6%) either way. Those are all in Si, SiGe, SiC or SiO₂, and no other material's, passivant's or step's energy was checked. r²SCAN's anharmonic X–H stretches were on average 2.6% from 12 measured ones, some of them on free surfaces. That failed our check, as it did no better between like cases than predicting no change. Against 10 measured levels of dangling bonds at Si and SiC under SiO₂, HSE06 was 0.58 eV off on average (28% of the gap). That failed our check, as it did no better between like cases than predicting no change. On Si its +1/0 levels were on average 0.31 eV too low (28%), and its 0/−1 levels 0.13 eV too high (12%). On SiC those of a C adatom over a second-layer C, which may not be the measured centre, were 2.01 eV too high (62%). On the hollow site, which was tried afterwards, its +1/0 level was 0.43 eV too low (13%), and its 0/−1 level 0.92 eV too high (28%). Against 46 measured levels of main-group defects in bulk crystals, placed in the middle of such stacks' channels, HSE06 gave a value for 43, and was 0.13 eV off on average (7% of the gap). That missed our marks, but beat predicting no change between like cases. Against 24 measured levels of transition metals placed likewise, HSE06 was 0.18 eV off on average (13% of the gap). That passed our check. Against 9 measured levels in insulators, which are less surely assigned, HSE06 gave a value for 7, and was 0.54 eV off on average (8% of the insulator's calculated gap), mostly too low. That missed our marks, but beat predicting no change between like cases. Against 36 measured valence offsets at insulators, HSE06 was 0.73 eV off on average (36% of their size), mostly too low. That missed our marks, but beat predicting no change between like cases. HSE06's isotropic hyperfine couplings were a median of 22% from 9 measured ones. That missed our marks, but beat predicting no change between like cases. For Al₂O₃ on GaN(0001), the HSE06 barrier for holes from GaN into amorphous Al₂O₃, at its (0001) face, is 0.65 eV (60%) under the median of 5 laboratories' measurements, which span 1.4 eV. For Al₂O₃ on GaN(0001), the HSE06 barrier for holes from GaN into amorphous Al₂O₃, at its (000-1) face, is 0.56 eV (28%) under one laboratory's measurement. For Al₂O₃ on GaN(0001), the HSE06 barrier for electrons from GaN into amorphous Al₂O₃, at its (0001) face, is 0.40 eV (18%) under one laboratory's measurement. On Al₂O₃ on GaN(0001): The disorder of so small a cell leaves a built-in field of about 0.9 V/nm in the film, in HSE06, which shifts its levels with depth. The Al₂O₃ has partly ordered, following the crystal, with its O in five planes, so it is no true glass, though its band edges are taken as the glass's."], "members": [{"member": "2 H", "note": "At mid-gap HSE06 has the charge +1 when bare, and +1 with the passivant. In HSE06's charge +3 the passivant has left the defect's own atoms, and bonds to N98. With the passivant: In charge +3 the atoms ended in different forms in HSE06 and r²SCAN, so part of their difference is one of structure.", "HSE06": 4.18, "HISS": 4.39, "r²SCAN": 4.43}, {"member": "F", "note": "At mid-gap HSE06 has the charge +1 when bare, and +2 with the passivant.", "HSE06": 4.96, "HISS": 5.23, "r²SCAN": 5.11}, {"member": "H", "note": "At mid-gap HSE06 has the charge +1 when bare, and +2 with the passivant. In HSE06's charge +2 the passivant is beyond a covalent bond's length from every atom of the stack.", "HSE06": 2.06, "HISS": 2.16, "r²SCAN": 2.01}, {"member": "O", "note": "At mid-gap HSE06 has the charge +1 when bare, and +1 with the passivant.", "HSE06": 7.88, "HISS": 8.16, "r²SCAN": 8.21}], "agreement": {"margin": 0.05, "all methods": {"on_each_member's_sign": {"agree": 4, "disagree": 0}, "on_each_pair's_order": {"agree": 6, "disagree": 0}}, "HISS against HSE06": {"on_each_member's_sign": {"agree": 4, "disagree": 0}, "on_each_pair's_order": {"agree": 6, "disagree": 0}, "mean_difference": 0.215, "mean_absolute_difference_as_percent_of_the_mean_size": 4.5, "mean_absolute_difference_in_changes_between_members_as_percent_of_their_mean_size": 3.3}, "r²SCAN against HSE06": {"on_each_member's_sign": {"agree": 4, "disagree": 0}, "on_each_pair's_order": {"agree": 6, "disagree": 0}, "mean_difference": 0.17, "mean_absolute_difference_as_percent_of_the_mean_size": 4.1, "mean_absolute_difference_in_changes_between_members_as_percent_of_their_mean_size": 6.8}}}, {"quantity": "the energy that passivation takes up, in eV, with atoms exchanged with their elements and the Fermi level at mid-gap in GaN", "methods_and_checks": ["Plane-wave PAW DFT, with waves that fade out about a cutoff of 510 eV and end at 561, the one k-point (¼, ¼, ¼) and 0.01 eV of Gaussian smearing. The meta-GGA r²SCAN and the screened hybrid HSE06 each relaxed all the atoms, at a fixed lattice. The learned potential PET-MAD proposed the forms. Each defect is in its lowest held charge, and a group such as OH is whole unless a note says otherwise. A layer's band edges are calculated apart, in the same functional on a k-mesh, and lined up by the potential at its inner atoms. They are the bulk material's, and lack a thin layer's confinement, though a monolayer's are those of the lone sheet. A crystal's have r²SCAN's shift from spin–orbit coupling, which nothing else has, and a glass's lie in the tails of its bands. Against 10 measured activation energies of H₂'s reaction with dangling bonds and of the H's loss, with zero-point terms, HSE06 was 0.35 eV off on average (16% of their size). That missed our marks, but beat predicting no change between like cases. The others' mean misses were: HISS 0.36 eV (17%), r²SCAN 0.39 eV (18%). At the Si and Ge of a channel, its barriers counted from H₂ in the gas were on average 0.33 eV too low (21%), and its energies to free an H atom 0.48 eV too high (18%). Some of the measured barriers count from H₂ dissolved in the oxide, which could move that first error by 0.1 eV (6%) either way. Those are all in Si, SiGe, SiC or SiO₂, and no other material's, passivant's or step's energy was checked. r²SCAN's anharmonic X–H stretches were on average 2.6% from 12 measured ones, some of them on free surfaces. That failed our check, as it did no better between like cases than predicting no change. Against 10 measured levels of dangling bonds at Si and SiC under SiO₂, HSE06 was 0.58 eV off on average (28% of the gap). That failed our check, as it did no better between like cases than predicting no change. On Si its +1/0 levels were on average 0.31 eV too low (28%), and its 0/−1 levels 0.13 eV too high (12%). On SiC those of a C adatom over a second-layer C, which may not be the measured centre, were 2.01 eV too high (62%). On the hollow site, which was tried afterwards, its +1/0 level was 0.43 eV too low (13%), and its 0/−1 level 0.92 eV too high (28%). Against 46 measured levels of main-group defects in bulk crystals, placed in the middle of such stacks' channels, HSE06 gave a value for 43, and was 0.13 eV off on average (7% of the gap). That missed our marks, but beat predicting no change between like cases. Against 24 measured levels of transition metals placed likewise, HSE06 was 0.18 eV off on average (13% of the gap). That passed our check. Against 9 measured levels in insulators, which are less surely assigned, HSE06 gave a value for 7, and was 0.54 eV off on average (8% of the insulator's calculated gap), mostly too low. That missed our marks, but beat predicting no change between like cases. Against 36 measured valence offsets at insulators, HSE06 was 0.73 eV off on average (36% of their size), mostly too low. That missed our marks, but beat predicting no change between like cases. HSE06's isotropic hyperfine couplings were a median of 22% from 9 measured ones. That missed our marks, but beat predicting no change between like cases. For Al₂O₃ on GaN(0001), the HSE06 barrier for holes from GaN into amorphous Al₂O₃, at its (0001) face, is 0.65 eV (60%) under the median of 5 laboratories' measurements, which span 1.4 eV. For Al₂O₃ on GaN(0001), the HSE06 barrier for holes from GaN into amorphous Al₂O₃, at its (000-1) face, is 0.56 eV (28%) under one laboratory's measurement. For Al₂O₃ on GaN(0001), the HSE06 barrier for electrons from GaN into amorphous Al₂O₃, at its (0001) face, is 0.40 eV (18%) under one laboratory's measurement. On Al₂O₃ on GaN(0001): The disorder of so small a cell leaves a built-in field of about 0.9 V/nm in the film, in HSE06, which shifts its levels with depth. The Al₂O₃ has partly ordered, following the crystal, with its O in five planes, so it is no true glass, though its band edges are taken as the glass's."], "members": [{"member": "2 H", "note": "At mid-gap HSE06 has the charge +1 when bare, and +1 with the passivant. In HSE06's charge +3 the passivant has left the defect's own atoms, and bonds to N98. With the passivant: In charge +3 the atoms ended in different forms in HSE06 and r²SCAN, so part of their difference is one of structure.", "HSE06": 0.35, "HISS": 0.14, "r²SCAN": 0.23}, {"member": "F", "note": "At mid-gap HSE06 has the charge +1 when bare, and +2 with the passivant.", "HSE06": -4.18, "HISS": -4.58, "r²SCAN": -4.26}, {"member": "H", "note": "At mid-gap HSE06 has the charge +1 when bare, and +2 with the passivant. In HSE06's charge +2 the passivant is beyond a covalent bond's length from every atom of the stack.", "HSE06": 0.21, "HISS": 0.1, "r²SCAN": 0.33}, {"member": "O", "note": "At mid-gap HSE06 has the charge +1 when bare, and +1 with the passivant.", "HSE06": -5.16, "HISS": -5.63, "r²SCAN": -5.39}], "agreement": {"margin": 0.05, "all methods": {"on_each_member's_sign": {"agree": 4, "disagree": 0}, "on_each_pair's_order": {"agree": 5, "disagree": 1}}, "HISS against HSE06": {"on_each_member's_sign": {"agree": 4, "disagree": 0}, "on_each_pair's_order": {"agree": 5, "disagree": 0, "too_close_to_tell": 1}, "mean_difference": -0.297, "mean_absolute_difference_as_percent_of_the_mean_size": 12.0, "mean_absolute_difference_in_changes_between_members_as_percent_of_their_mean_size": 6.1}, "r²SCAN against HSE06": {"on_each_member's_sign": {"agree": 4, "disagree": 0}, "on_each_pair's_order": {"agree": 5, "disagree": 1}, "mean_difference": -0.0775, "mean_absolute_difference_as_percent_of_the_mean_size": 5.6, "mean_absolute_difference_in_changes_between_members_as_percent_of_their_mean_size": 5.2}}}, {"quantity": "the level +2/+1 with the passivant, in eV over the valence edge of GaN", "methods_and_checks": ["Plane-wave PAW DFT, with waves that fade out about a cutoff of 510 eV and end at 561, the one k-point (¼, ¼, ¼) and 0.01 eV of Gaussian smearing. The meta-GGA r²SCAN and the screened hybrid HSE06 each relaxed all the atoms, at a fixed lattice. The learned potential PET-MAD proposed the forms. Each defect is in its lowest held charge, and a group such as OH is whole unless a note says otherwise. A layer's band edges are calculated apart, in the same functional on a k-mesh, and lined up by the potential at its inner atoms. They are the bulk material's, and lack a thin layer's confinement, though a monolayer's are those of the lone sheet. A crystal's have r²SCAN's shift from spin–orbit coupling, which nothing else has, and a glass's lie in the tails of its bands. Against 10 measured activation energies of H₂'s reaction with dangling bonds and of the H's loss, with zero-point terms, HSE06 was 0.35 eV off on average (16% of their size). That missed our marks, but beat predicting no change between like cases. The others' mean misses were: HISS 0.36 eV (17%), r²SCAN 0.39 eV (18%). At the Si and Ge of a channel, its barriers counted from H₂ in the gas were on average 0.33 eV too low (21%), and its energies to free an H atom 0.48 eV too high (18%). Some of the measured barriers count from H₂ dissolved in the oxide, which could move that first error by 0.1 eV (6%) either way. Those are all in Si, SiGe, SiC or SiO₂, and no other material's, passivant's or step's energy was checked. r²SCAN's anharmonic X–H stretches were on average 2.6% from 12 measured ones, some of them on free surfaces. That failed our check, as it did no better between like cases than predicting no change. Against 10 measured levels of dangling bonds at Si and SiC under SiO₂, HSE06 was 0.58 eV off on average (28% of the gap). That failed our check, as it did no better between like cases than predicting no change. On Si its +1/0 levels were on average 0.31 eV too low (28%), and its 0/−1 levels 0.13 eV too high (12%). On SiC those of a C adatom over a second-layer C, which may not be the measured centre, were 2.01 eV too high (62%). On the hollow site, which was tried afterwards, its +1/0 level was 0.43 eV too low (13%), and its 0/−1 level 0.92 eV too high (28%). Against 46 measured levels of main-group defects in bulk crystals, placed in the middle of such stacks' channels, HSE06 gave a value for 43, and was 0.13 eV off on average (7% of the gap). That missed our marks, but beat predicting no change between like cases. Against 24 measured levels of transition metals placed likewise, HSE06 was 0.18 eV off on average (13% of the gap). That passed our check. Against 9 measured levels in insulators, which are less surely assigned, HSE06 gave a value for 7, and was 0.54 eV off on average (8% of the insulator's calculated gap), mostly too low. That missed our marks, but beat predicting no change between like cases. Against 36 measured valence offsets at insulators, HSE06 was 0.73 eV off on average (36% of their size), mostly too low. That missed our marks, but beat predicting no change between like cases. HSE06's isotropic hyperfine couplings were a median of 22% from 9 measured ones. That missed our marks, but beat predicting no change between like cases. For Al₂O₃ on GaN(0001), the HSE06 barrier for holes from GaN into amorphous Al₂O₃, at its (0001) face, is 0.65 eV (60%) under the median of 5 laboratories' measurements, which span 1.4 eV. For Al₂O₃ on GaN(0001), the HSE06 barrier for holes from GaN into amorphous Al₂O₃, at its (000-1) face, is 0.56 eV (28%) under one laboratory's measurement. For Al₂O₃ on GaN(0001), the HSE06 barrier for electrons from GaN into amorphous Al₂O₃, at its (0001) face, is 0.40 eV (18%) under one laboratory's measurement. On Al₂O₃ on GaN(0001): The disorder of so small a cell leaves a built-in field of about 0.9 V/nm in the film, in HSE06, which shifts its levels with depth. The Al₂O₃ has partly ordered, following the crystal, with its O in five planes, so it is no true glass, though its band edges are taken as the glass's."], "members": [{"member": "2 H", "note": "In HSE06 these two charges are never the lowest together. In HSE06's charge +3 the passivant has left the defect's own atoms, and bonds to N98. With the passivant: In charge +3 the atoms ended in different forms in HSE06 and r²SCAN, so part of their difference is one of structure.", "HSE06": 0.0, "HISS": 0.26, "TASK": -0.73, "r²SCAN": -0.58}, {"member": "F", "note": "In HSE06 these two charges are never the lowest together.", "HSE06": 2.85, "HISS": 3.32, "TASK": 2.67, "r²SCAN": 2.25}, {"member": "H", "note": "In HSE06 these two charges are never the lowest together. In HSE06's charge +2 the passivant is beyond a covalent bond's length from every atom of the stack.", "HSE06": 2.44, "HISS": 2.9, "TASK": 2.0, "r²SCAN": 1.78}], "agreement": {"margin": 0.05, "HISS against HSE06": {"on_each_member's_sign": {"agree": 2, "disagree": 0, "too_close_to_tell": 1}, "on_each_pair's_order": {"agree": 3, "disagree": 0}, "mean_difference": 0.397, "mean_absolute_difference_as_percent_of_the_mean_size": 22.5, "mean_absolute_difference_in_changes_between_members_as_percent_of_their_mean_size": 7.4}, "TASK against HSE06": {"on_each_member's_sign": {"agree": 2, "disagree": 0, "too_close_to_tell": 1}, "on_each_pair's_order": {"agree": 3, "disagree": 0}, "mean_difference": -0.45, "mean_absolute_difference_as_percent_of_the_mean_size": 25.5, "mean_absolute_difference_in_changes_between_members_as_percent_of_their_mean_size": 19.3}, "r²SCAN against HSE06": {"on_each_member's_sign": {"agree": 2, "disagree": 0, "too_close_to_tell": 1}, "on_each_pair's_order": {"agree": 3, "disagree": 0}, "mean_difference": -0.613, "mean_absolute_difference_as_percent_of_the_mean_size": 34.8, "mean_absolute_difference_in_changes_between_members_as_percent_of_their_mean_size": 2.8}}}, {"quantity": "the level +1/0 with the passivant, in eV over the valence edge of GaN", "methods_and_checks": ["Plane-wave PAW DFT, with waves that fade out about a cutoff of 510 eV and end at 561, the one k-point (¼, ¼, ¼) and 0.01 eV of Gaussian smearing. The meta-GGA r²SCAN and the screened hybrid HSE06 each relaxed all the atoms, at a fixed lattice. The learned potential PET-MAD proposed the forms. Each defect is in its lowest held charge, and a group such as OH is whole unless a note says otherwise. A layer's band edges are calculated apart, in the same functional on a k-mesh, and lined up by the potential at its inner atoms. They are the bulk material's, and lack a thin layer's confinement, though a monolayer's are those of the lone sheet. A crystal's have r²SCAN's shift from spin–orbit coupling, which nothing else has, and a glass's lie in the tails of its bands. Against 10 measured activation energies of H₂'s reaction with dangling bonds and of the H's loss, with zero-point terms, HSE06 was 0.35 eV off on average (16% of their size). That missed our marks, but beat predicting no change between like cases. The others' mean misses were: HISS 0.36 eV (17%), r²SCAN 0.39 eV (18%). At the Si and Ge of a channel, its barriers counted from H₂ in the gas were on average 0.33 eV too low (21%), and its energies to free an H atom 0.48 eV too high (18%). Some of the measured barriers count from H₂ dissolved in the oxide, which could move that first error by 0.1 eV (6%) either way. Those are all in Si, SiGe, SiC or SiO₂, and no other material's, passivant's or step's energy was checked. r²SCAN's anharmonic X–H stretches were on average 2.6% from 12 measured ones, some of them on free surfaces. That failed our check, as it did no better between like cases than predicting no change. Against 10 measured levels of dangling bonds at Si and SiC under SiO₂, HSE06 was 0.58 eV off on average (28% of the gap). That failed our check, as it did no better between like cases than predicting no change. On Si its +1/0 levels were on average 0.31 eV too low (28%), and its 0/−1 levels 0.13 eV too high (12%). On SiC those of a C adatom over a second-layer C, which may not be the measured centre, were 2.01 eV too high (62%). On the hollow site, which was tried afterwards, its +1/0 level was 0.43 eV too low (13%), and its 0/−1 level 0.92 eV too high (28%). Against 46 measured levels of main-group defects in bulk crystals, placed in the middle of such stacks' channels, HSE06 gave a value for 43, and was 0.13 eV off on average (7% of the gap). That missed our marks, but beat predicting no change between like cases. Against 24 measured levels of transition metals placed likewise, HSE06 was 0.18 eV off on average (13% of the gap). That passed our check. Against 9 measured levels in insulators, which are less surely assigned, HSE06 gave a value for 7, and was 0.54 eV off on average (8% of the insulator's calculated gap), mostly too low. That missed our marks, but beat predicting no change between like cases. Against 36 measured valence offsets at insulators, HSE06 was 0.73 eV off on average (36% of their size), mostly too low. That missed our marks, but beat predicting no change between like cases. HSE06's isotropic hyperfine couplings were a median of 22% from 9 measured ones. That missed our marks, but beat predicting no change between like cases. For Al₂O₃ on GaN(0001), the HSE06 barrier for holes from GaN into amorphous Al₂O₃, at its (0001) face, is 0.65 eV (60%) under the median of 5 laboratories' measurements, which span 1.4 eV. For Al₂O₃ on GaN(0001), the HSE06 barrier for holes from GaN into amorphous Al₂O₃, at its (000-1) face, is 0.56 eV (28%) under one laboratory's measurement. For Al₂O₃ on GaN(0001), the HSE06 barrier for electrons from GaN into amorphous Al₂O₃, at its (0001) face, is 0.40 eV (18%) under one laboratory's measurement. On Al₂O₃ on GaN(0001): The disorder of so small a cell leaves a built-in field of about 0.9 V/nm in the film, in HSE06, which shifts its levels with depth. The Al₂O₃ has partly ordered, following the crystal, with its O in five planes, so it is no true glass, though its band edges are taken as the glass's."], "members": [{"member": "2 H", "note": "In HSE06 these two charges are never the lowest together. In HSE06's charge +3 the passivant has left the defect's own atoms, and bonds to N98. With the passivant: In charge +3 the atoms ended in different forms in HSE06 and r²SCAN, so part of their difference is one of structure.", "HSE06": 3.35, "HISS": 3.88, "TASK": 3.09, "r²SCAN": 2.72}, {"member": "F", "note": "In HSE06 these two charges are never the lowest together.", "HSE06": 2.4, "HISS": 2.84, "TASK": 1.99, "r²SCAN": 1.83}, {"member": "H", "note": "In HSE06 these two charges are never the lowest together. In HSE06's charge +2 the passivant is beyond a covalent bond's length from every atom of the stack.", "HSE06": 1.97, "HISS": 2.41, "TASK": 1.47, "r²SCAN": 1.4}], "agreement": {"margin": 0.05, "HISS against HSE06": {"on_each_member's_sign": {"agree": 3, "disagree": 0}, "on_each_pair's_order": {"agree": 3, "disagree": 0}, "mean_difference": 0.47, "mean_absolute_difference_as_percent_of_the_mean_size": 18.3, "mean_absolute_difference_in_changes_between_members_as_percent_of_their_mean_size": 6.5}, "TASK against HSE06": {"on_each_member's_sign": {"agree": 3, "disagree": 0}, "on_each_pair's_order": {"agree": 3, "disagree": 0}, "mean_difference": -0.39, "mean_absolute_difference_as_percent_of_the_mean_size": 15.2, "mean_absolute_difference_in_changes_between_members_as_percent_of_their_mean_size": 17.4}, "r²SCAN against HSE06": {"on_each_member's_sign": {"agree": 3, "disagree": 0}, "on_each_pair's_order": {"agree": 3, "disagree": 0}, "mean_difference": -0.59, "mean_absolute_difference_as_percent_of_the_mean_size": 22.9, "mean_absolute_difference_in_changes_between_members_as_percent_of_their_mean_size": 4.3}}}, {"quantity": "the level +2/0 with the passivant, in eV over the valence edge of GaN", "methods_and_checks": ["Plane-wave PAW DFT, with waves that fade out about a cutoff of 510 eV and end at 561, the one k-point (¼, ¼, ¼) and 0.01 eV of Gaussian smearing. The meta-GGA r²SCAN and the screened hybrid HSE06 each relaxed all the atoms, at a fixed lattice. The learned potential PET-MAD proposed the forms. Each defect is in its lowest held charge, and a group such as OH is whole unless a note says otherwise. A layer's band edges are calculated apart, in the same functional on a k-mesh, and lined up by the potential at its inner atoms. They are the bulk material's, and lack a thin layer's confinement, though a monolayer's are those of the lone sheet. A crystal's have r²SCAN's shift from spin–orbit coupling, which nothing else has, and a glass's lie in the tails of its bands. Against 10 measured activation energies of H₂'s reaction with dangling bonds and of the H's loss, with zero-point terms, HSE06 was 0.35 eV off on average (16% of their size). That missed our marks, but beat predicting no change between like cases. The others' mean misses were: HISS 0.36 eV (17%), r²SCAN 0.39 eV (18%). At the Si and Ge of a channel, its barriers counted from H₂ in the gas were on average 0.33 eV too low (21%), and its energies to free an H atom 0.48 eV too high (18%). Some of the measured barriers count from H₂ dissolved in the oxide, which could move that first error by 0.1 eV (6%) either way. Those are all in Si, SiGe, SiC or SiO₂, and no other material's, passivant's or step's energy was checked. r²SCAN's anharmonic X–H stretches were on average 2.6% from 12 measured ones, some of them on free surfaces. That failed our check, as it did no better between like cases than predicting no change. Against 10 measured levels of dangling bonds at Si and SiC under SiO₂, HSE06 was 0.58 eV off on average (28% of the gap). That failed our check, as it did no better between like cases than predicting no change. On Si its +1/0 levels were on average 0.31 eV too low (28%), and its 0/−1 levels 0.13 eV too high (12%). On SiC those of a C adatom over a second-layer C, which may not be the measured centre, were 2.01 eV too high (62%). On the hollow site, which was tried afterwards, its +1/0 level was 0.43 eV too low (13%), and its 0/−1 level 0.92 eV too high (28%). Against 46 measured levels of main-group defects in bulk crystals, placed in the middle of such stacks' channels, HSE06 gave a value for 43, and was 0.13 eV off on average (7% of the gap). That missed our marks, but beat predicting no change between like cases. Against 24 measured levels of transition metals placed likewise, HSE06 was 0.18 eV off on average (13% of the gap). That passed our check. Against 9 measured levels in insulators, which are less surely assigned, HSE06 gave a value for 7, and was 0.54 eV off on average (8% of the insulator's calculated gap), mostly too low. That missed our marks, but beat predicting no change between like cases. Against 36 measured valence offsets at insulators, HSE06 was 0.73 eV off on average (36% of their size), mostly too low. That missed our marks, but beat predicting no change between like cases. HSE06's isotropic hyperfine couplings were a median of 22% from 9 measured ones. That missed our marks, but beat predicting no change between like cases. For Al₂O₃ on GaN(0001), the HSE06 barrier for holes from GaN into amorphous Al₂O₃, at its (0001) face, is 0.65 eV (60%) under the median of 5 laboratories' measurements, which span 1.4 eV. For Al₂O₃ on GaN(0001), the HSE06 barrier for holes from GaN into amorphous Al₂O₃, at its (000-1) face, is 0.56 eV (28%) under one laboratory's measurement. For Al₂O₃ on GaN(0001), the HSE06 barrier for electrons from GaN into amorphous Al₂O₃, at its (0001) face, is 0.40 eV (18%) under one laboratory's measurement. On Al₂O₃ on GaN(0001): The disorder of so small a cell leaves a built-in field of about 0.9 V/nm in the film, in HSE06, which shifts its levels with depth. The Al₂O₃ has partly ordered, following the crystal, with its O in five planes, so it is no true glass, though its band edges are taken as the glass's."], "members": [{"member": "F", "HSE06": 2.63, "HISS": 3.08, "TASK": 2.33, "r²SCAN": 2.04}, {"member": "H", "note": "In HSE06's charge +2 the passivant is beyond a covalent bond's length from every atom of the stack.", "HSE06": 2.2, "HISS": 2.65, "TASK": 1.74, "r²SCAN": 1.59}], "agreement": {"margin": 0.05, "HISS against HSE06": {"on_each_member's_sign": {"agree": 2, "disagree": 0}, "on_each_pair's_order": {"agree": 1, "disagree": 0}, "mean_difference": 0.45, "mean_absolute_difference_as_percent_of_the_mean_size": 18.6, "mean_absolute_difference_in_changes_between_members_as_percent_of_their_mean_size": 0.0}, "TASK against HSE06": {"on_each_member's_sign": {"agree": 2, "disagree": 0}, "on_each_pair's_order": {"agree": 1, "disagree": 0}, "mean_difference": -0.38, "mean_absolute_difference_as_percent_of_the_mean_size": 15.7, "mean_absolute_difference_in_changes_between_members_as_percent_of_their_mean_size": 37.2}, "r²SCAN against HSE06": {"on_each_member's_sign": {"agree": 2, "disagree": 0}, "on_each_pair's_order": {"agree": 1, "disagree": 0}, "mean_difference": -0.6, "mean_absolute_difference_as_percent_of_the_mean_size": 24.8, "mean_absolute_difference_in_changes_between_members_as_percent_of_their_mean_size": 4.7}}}]}